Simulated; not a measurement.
{"formula": "Hf3Cu2Al3", "space_group": "Cmcm", "property": "plasma frequency and Fermi velocity", "method": {"name": "r²SCAN", "program": "The DFT code and BoltzTraP2 26.3.1", "known_error": "In our tests on 28 metals, its plasma frequencies missed the measured ones by 13% in the median and were mostly too high, most of all in the magnets Fe and FeSn, at 1.7 and 2.6 times the measured."}, "notes": ["BoltzTraP2 interpolated the bands from 2564 irreducible k-points. The sums over the Fermi surface are at 300 K, without spin–orbit coupling. The plasma frequency is Drude's, unscreened. All electrons are taken to have one mean free path λ, which isn't calculated. Correlations that make electrons heavier are left out."], "values": {"plasma_frequency_eV": 3.18, "rms_fermi_velocity_1e5_m_per_s": 3.24, "resistivity_times_mean_free_path_1e-16_ohm_m2": 17.0, "lowest_plasma_frequency_eV": 2.95, "highest_plasma_frequency_eV": 3.32, "resistivity_times_mean_free_path_along_best_axis_1e-16_ohm_m2": 15.3, "resistivity_times_mean_free_path_along_worst_axis_1e-16_ohm_m2": 21.0}, "structure": {"cell": {"a": 4.057, "b": 9.865, "c": 13.554}, "sites": [["Hf", "4c", 0, 0.1468, 0.25], ["Hf", "8f", 0, 0.426, 0.117], ["Cu", "8f", 0, 0.2874, 0.6052], ["Al", "4c", 0, 0.8588, 0.25], ["Al", "8f", 0, 0.1244, 0.0374]], "relaxed_in": "r²SCAN", "starting_structure": "a calculated one from the Alexandria database"}, "ground_state": {"method": "r²SCAN", "program": "dft", "energy_above_hull_meV_per_atom": 61, "magnetic_order": "none"}, "notes_on_the_results": {"notes": ["The plasma frequency is 3.32 eV along b, 3.23 along a and 2.95 along c, with a root mean square of 3.18. On their own k-mesh, these sums have 0.62 states per eV and atom at the Fermi level.", "The resistivity times λ is 15.3 × 10⁻¹⁶ Ω m² along b, 15.8 along a and 21.0 along c, with a harmonic mean of 17.0."]}, "run_times": {"this_property": ["r²SCAN single point with band energies, 11 runs (16 atoms, 160 k-points): from 21 s (bands at 60 k-points) to 2.3 min (bands at 969 k-points) on 16 vCPUs (Intel Xeon), summing to 12 min.", "BoltzTraP2, band interpolation and Boltzmann transport, 5 runs (16 atoms, 10 bands): from 4 s (60 irreducible k-points) to 48 s (2,564 irreducible k-points) on 4 vCPUs (AMD EPYC), summing to 72 s.", "Together these used 3.3 vCPU-hours."]}}